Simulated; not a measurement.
{"formula": "ScPd2Ge", "space_group": "Cmcm", "property": "electric field gradients and quadrupole couplings", "method": {"name": "r²SCAN", "program": "our DFT code", "known_error": "In our tests on 74 crystals, 83 quadrupole couplings of various elements lay typically 10% from the measured ones, and within 25% four times in five, though small ones can be far off."}, "notes": ["The gradients are for atoms at rest. Vzz is the tensor's principal value of largest size. A coupling is the size of eQVzz/h, for the isotope's tabulated quadrupole moment Q (Stone, IAEA, INDC(NDS)-0833, 2021).", "The gradient at Pd is what is left of large parts that cancel. In our repeats of gradients over 0.3 × 10²¹ V/m² that passed our other checks, our DFT code's and VASP's sizes differed by over a quarter at 3 of 36 sites of Pd and 12 of 55 of Pt."], "caution": "Some of these results are doubtful; see the notes after them.", "values": {"sites": {"Sc": {"Vzz_1e21_V_per_m2": 1.7, "asymmetry": 0.78, "Vzz_axis": "along b (towards a neighbouring Ge)", "isotope": "45Sc", "quadrupole_coupling_size_MHz": 9.04, "highest_NQR_line_MHz": 1.81}, "Pd": {"Vzz_1e21_V_per_m2": 6.06, "asymmetry": 0.56, "isotope": "105Pd", "quadrupole_coupling_size_MHz": 96.7, "highest_NQR_line_MHz": 27.5}, "Ge": {"Vzz_1e21_V_per_m2": 4.09, "asymmetry": 0.56, "isotope": "73Ge", "quadrupole_coupling_size_MHz": 19.4, "highest_NQR_line_MHz": 3.15}}}, "structure": {"cell": {"a": 3.644, "b": 10.125, "c": 7.187}, "sites": [["Sc", "4c", 0, 0.0417, 0.25], ["Pd", "8f", 0, 0.3656, 0.0529], ["Ge", "4c", 0, 0.76, 0.25]], "relaxed_in": "r²SCAN", "starting_structure": "a calculated one from the Alexandria database"}, "ground_state": {"method": "r²SCAN", "program": "our DFT code", "energy_above_hull_meV_per_atom": 28, "magnetic_order": "none"}, "notes_on_the_results": {"notes": ["At Pd and Ge, a coarser mesh of k-points may change the gradient by up to a quarter, or by 0.04 × 10²¹ V/m² where it is small."]}, "run_times": {"this_property": ["Our DFT code, r²SCAN single point with electric field gradients, 2 runs (8 atoms): 14 s (1,500 k-points) and 25 s (3,072 k-points) on 16 vCPUs (AMD EPYC)."]}}